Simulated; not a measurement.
{"formula": "Sr3Au2Zn9", "space_group": "Immm", "property": "Mössbauer parameters", "of": {"nucleus": "197Au"}, "method": {"name": "r²SCAN", "program": "dft", "known_error": "Those of linear gold(I) were 11 to 38% too small, and those of square-planar gold(III) up to 1.9 mm/s off, most of all where the measured one is near zero."}, "notes": ["Spin–orbit coupling is left out, which can move the gradients at and beside Au. In our tests it moved some heavy elements' by next to nothing, and Bi's in Bi₂Se₃ by over half.", "The line was fitted to shifts from −1.47 to +2.45 mm/s, so one outside that range may be further off."], "values": {"sites": {"Au": {"isomer_shift_mm_per_s": null, "quadrupole_splitting_mm_per_s": 2.94, "Vzz_1e21_V_per_m2": 26.5, "asymmetry": 0.53, "Vzz_axis": "along b"}}}, "structure": {"cell": {"a": 4.466, "b": 9.333, "c": 13.444}, "sites": [["Sr", "2a", 0, 0, 0], ["Sr", "4i", 0, 0, 0.306], ["Au", "4h", 0, 0.2181, 0.5], ["Zn", "2d", 0.5, 0, 0.5], ["Zn", "8l", 0, 0.2862, 0.1253], ["Zn", "8l", 0, 0.3524, 0.3268]], "relaxed_in": "r²SCAN", "starting_structure": "a calculated one from the Alexandria database"}, "ground_state": {"method": "r²SCAN", "program": "dft", "energy_above_hull_meV_per_atom": 78, "magnetic_order": "none"}, "notes_on_the_results": {"notes": ["The parameters are for atoms at rest. Velocities are for the γ ray of 77.3 keV. The splitting has the sign of eQVzz, for the ground level's tabulated quadrupole moment Q of +547 mb (Stone, IAEA, INDC(NDS)-0833, 2021).", "At Au the isomer shift comes out as +3.62 mm/s.", "By Löwdin's projections in the DFT code, Au's d orbitals hold 9.74 electrons, and dxy + dx²−y² − (dxz + dyz)/2 − dz² is −0.02, with z along the axis of Vzz. These counts move charge from anions to cations, so they compare only between sites with like neighbours, and to about 0.03 electron. A positive imbalance makes Vzz more positive, but uneven p orbitals, which aren't counted, often outweigh it.", "The isomer shift is against a source in Pt, from the density at the nucleus by a straight line that is fitted to the measured shifts of 12 sites. It misses those by nearly a fifth of their range, so the shift isn't given as a value."]}, "run_times": {"this_property": ["r²SCAN single point with electric field gradients (14 atoms, 675 k-points): 1.8 min on 4 vCPUs (Intel Xeon).", "r²SCAN single point with electric field gradients on a coarser k-mesh as a check (14 atoms, 324 k-points): 42 s on 4 vCPUs (Intel Xeon).", "r²SCAN single point (14 atoms, 324 k-points): 11 s on 16 vCPUs (AMD EPYC).", "Together these used 13 vCPU-minutes."]}}